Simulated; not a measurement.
{"formula": "Zn2VWO6", "space_group": "P2_1/c", "property": "altermagnetism and spin splitting", "method": {"name": "r²SCAN+U (U = 1 eV on V and 3 eV on W)", "program": "dft", "known_error": "Its classing of a given order agreed with a second analysis for all 137 antiferromagnets in our tests, and r²SCAN overstated the largest splitting by 40% in the one metal that we set against photoemission (Yang et al., arXiv:2405.12575)."}, "notes": ["In the calculated order, spins are parallel out to 3.67 Å, and opposed in all of the V–W pairs at 3.83 Å and in none of the V–V pairs at 5.18 Å. The real crystal's pattern can be another.", "The remaining notes are on the crystal's structure and ground state.", "The gap in r²SCAN+U may be too narrow, but a U on Mo or W can also open a gap in a crystal that is really a metal.", "The magnetic orders were compared without spin–orbit coupling, which is strong on W, and can change which is lowest.", "r²SCAN+U can choose the wrong magnetic order, or give one to a crystal that really has none."], "caution": "The crystal's structure or ground state is in some doubt; see the notes after the results.", "structure": {"cell": {"a": 5.198, "b": 5.182, "c": 9.258, "beta": 124.14}, "sites": [["Zn", "4e", 0.2594, 0.0274, 0.7469], ["V", "2a", 0, 0, 0], ["W", "2d", 0.5, 0, 0.5], ["O", "4e", 0.1049, 0.1783, 0.4342], ["O", "4e", 0.2738, 0.6853, 0.4353], ["O", "4e", 0.3669, 0.0848, 0.252]], "relaxed_in": "r²SCAN+U (U = 1 eV on V and 3 eV on W)", "starting_structure": "a calculated one from the Alexandria database"}, "values": {"is_altermagnet": true, "largest_spin_moment_within_a_sphere_μB": 1.54, "wave_type": "d", "mean_splitting_in_the_top_1_eV_of_filled_states_eV": 0.046, "mean_splitting_in_the_bottom_1_eV_of_empty_states_eV": 0.07, "largest_splitting_in_those_filled_states_eV": 0.281, "is_clearly_below_other_sorts_of_order": true, "best_other_order_less_best_altermagnet_meV_per_magnetic_atom": 6.0}, "ground_state": {"method": "r²SCAN+U", "program": "dft", "energy_above_hull_meV_per_atom": 90, "magnetic_order": "antiferromagnetic"}, "notes_on_the_results": {"notes": ["It is an altermagnet, of d-wave type. No translation or inversion takes one spin's atoms to the other's, but a twofold screw rotation does. So the two spins' bands are split, with a sign that changes across two surfaces through Γ. Of the orders that were searched, the best that isn't an altermagnet lies 6 meV per V or W atom higher. That compares the best order of each sort on the structure and k-points of the search's rougher runs, and so leaves out what each gains by relaxing. An order that alternates from cell to cell is no altermagnet. For each of the 7 distinct ways to double the cell, the one that is most like this order was also run, with no atom moved from this order's own relaxed structure. The lowest of those, which alternates across the (001) planes, lies 7.5 meV per V or W atom higher. The energy that is given for the best other order counts the lowest of the doubled cells too.", "The splittings leave out spin–orbit coupling, and are between each band and the same band of the other spin at its k-point. A mean splitting is over a mesh of 1,009 k-points that is skewed to keep off the planes where symmetry allows no splitting. The largest splitting found in the top 1 eV of the filled states is 0.28 eV, between −0.29 and −0.01 eV from the valence top, at a point near k = (0.17, 0.23, −0.1). Bands are paired in order of energy, which understates a splitting where they cross. Here k is in the reciprocal axes of the conventional cell. Spin–orbit coupling can quench or turn the moments of W, so the real order is unsure.", "The remaining notes are on the crystal's structure and ground state.", "The lowest calculated mixture of competing phases rests on the fitted energy of W, with which that metal's compounds are usually off by 0.1 eV for each of its atoms, and seldom by over 0.3. Alloys and other metal-rich compounds of W are left out in r²SCAN+U, and one of them might lower the mixture."]}, "run_times": {"this_property": ["r²SCAN+U single point with band energies (20 atoms, 200 k-points, bands at 504 k-points, spin-polarised): 86 s on 16 vCPUs (AMD EPYC).", "r²SCAN+U single point, 8 runs (spin-polarised): from 19 s (20 atoms, 128 k-points) to 60 s (40 atoms, 64 k-points) on 16 vCPUs (AMD EPYC), summing to 5.3 min.", "Together these used 1.8 vCPU-hours."]}}